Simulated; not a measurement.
{"formula": "Ag3SnSe2S2", "space_group": "C2", "property": "surface energy and work function", "of": {"face": "(1 0 0)", "termination": "half a plane of Ag, with Se at 1.43 Å beneath it as cut"}, "method": {"name": "r²SCAN+rVV10 on a slab", "program": "dft", "known_error": "In our r²SCAN tests, work functions were 0.2 eV too low on average and up to 0.7 (37 faces of 16 crystals), and five elements' mean surface energies within 21% of measurement; compounds' are untested."}, "notes": ["The surface stress is rough: in our test on one face of a metal, it went from 0.8 to 1.9 N/m with the mesh and the thickness.", "The cut leaves half of one plane on each side, and a face that ends in a whole plane can have very different values.", "The cut breaks 5.9 Ag–S (2.48 Å) and 5.9 Ag–Se (2.62 Å) bonds per nm², for the two new faces together.", "The slab is bare and stoichiometric. A learned potential (PET-OMat) chose its cut and starting positions, from which r²SCAN+rVV10 relaxed it. A reconstruction may have been missed, and no other thickness was tried.", "The values leave out spin–orbit coupling."], "caution": "Some of these results are doubtful; see the notes after them.", "values": {"surface_energy_J_per_m2": 0.43, "work_function_eV": 5.94, "tensile_surface_stress_averaged_over_directions_N_per_m": 0.2, "outer_atoms_move_out_from_slab_middle_A": {"Ag": -1.36}}, "structure": {"cell": {"a": 13.087, "b": 5.824, "c": 5.854, "beta": 116.39}, "sites": [["Ag", "2a", 0, 0, 0], ["Ag", "4c", 0.2497, 0.0133, 0.7213], ["Sn", "2b", 0, 0.5169, 0.5], ["Se", "4c", 0.1281, 0.266, 0.8755], ["S", "4c", 0.1193, 0.7558, 0.3771]], "relaxed_in": "r²SCAN+rVV10", "starting_structure": "a calculated one from the Open Quantum Materials Database", "slab": {"atoms": 24, "thickness_A": 17.6, "surface_cell": {"a": 5.82, "b": 5.85, "gamma": 90.0}}}, "ground_state": {"method": "r²SCAN+rVV10", "program": "dft", "energy_above_hull_meV_per_atom": 63, "magnetic_order": "none"}, "notes_on_the_results": {"notes": ["Relaxing moves Ag atoms by up to 1.4 Å, so the values are of a face that has rearranged, and may no longer end as it was cut."]}, "run_times": {"this_property": ["The learned potential PET-OMat, first guess at the structure, which DFT may not use (8 atoms): 11 s on 4 vCPUs (AMD EPYC).", "The learned potential PET-OMat, screening and relaxations of candidate slabs, 3 runs (at most 112 atoms): from 67 s (1 face) to 7.2 min (15 faces) on 16 vCPUs (AMD EPYC), summing to 10 min.", "r²SCAN+rVV10 relaxation in a fixed cell, 7 runs (cell with vacuum): from 73 s (24 atoms, 49 k-points, 6 steps) to 4.3 min (48 atoms, 24 k-points, 7 steps) on 16 vCPUs (AMD EPYC), summing to 18 min.", "r²SCAN+rVV10 single point, 14 runs: from 22 s (8 atoms, 1,040 k-points) to 3.2 min (48 atoms, 40 k-points, cell with vacuum) on 16 vCPUs, summing to 22 min.", "Together these used 13 vCPU-hours.", "These runs were for 7 cuts of its faces together."]}}